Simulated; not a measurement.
{"step": "Si• + HF → Si–F + H", "site": "a dangling bond on Si, backed by two C and one N", "place": "0.6 Å into the 4H-SiC from interface 2, 4H-SiC(11-20) under nitrided SiO₂", "stack": "nitrided SiO₂ on 4H-SiC(11-20)", "series": ["a molecule that passivates one dangling bond and frees an H atom (at H164, a dangling bond on Si, backed by two C and one N) in a stack of nitrided SiO₂ on 4H-SiC(11-20), by the molecule", "the step X• + HF → X–F + H (X is the site's own atom), at the dangling bonds in a stack of nitrided SiO₂ on 4H-SiC(11-20)"], "model": "The clean cell has 251 atoms and is 10.7 × 10.1 Å in the plane. It repeats 15 Å of 4H-SiC and 12 Å of amorphous SiO₂, with no vacuum. In the plane the 4H-SiC has r²SCAN's lattice constant (a = 3.078 Å). The film is one small, fully bonded network of about 2.3 g/cm³, which stands in for the glass. Each face has seven Si–O and one C–Si bonds to the film, with six threefold N atoms in place of C. The cell is one of 48 networks that were annealed by switching bonds under a model of springs, with four H atoms on chosen sorts of site. The learned potential PET-MAD relaxed the lowest, and r²SCAN chose among eight for a low energy, a clean gap, a small field in the channel and a usual density. The cell was aged until 47 anneals and pushes with PET-MAD proposed nothing that r²SCAN put 0.01 eV lower. r²SCAN then relaxed its atoms and its period. A real interface has many local structures, and this is only one.", "method": "Plane-wave PAW DFT in our DFT code, with waves that fade out about a cutoff of 510 eV and end at 561, the one k-point (¼, ¼, ¼) and 0.01 eV of Gaussian smearing. A model of springs sketched routes for this step, with its possible partners and the sides from which they meet. PET-MAD and another learned potential followed those, and proposed 3 routes. The meta-GGA r²SCAN took a single point at each one's top, and relaxed the ends of each, with all atoms free in a fixed lattice. It ran a climbing-image nudged elastic band of five inner images on 2 of them, and the one with about the lowest top is given, with a preference for the named bonds and for low ends. The screened hybrid HSE06 then relaxed that route's ends and band again. The values in the double range-separated hybrid HISS and the long-range corrected hybrid LC-ωPBE are single points on HSE06's structures. The values in r²SCAN+rVV10 and the GGA RPBE are single points on r²SCAN's structures. The periodic images of each stage's fitted dipole are removed by this study's own model of layered dielectrics. Every functional's start, top and end were solved with a search for lower electronic states. This is one step at one site of one model, and another mechanism can be lower. The energies have no vibrations, tunnelling or temperature.", "known_errors": "Against 10 measured activation energies of H₂'s reaction with dangling bonds and of the H's loss, with zero-point terms, HSE06 was 0.35 eV off on average (16% of their size). That missed our marks, but beat predicting no change between like cases. The others' mean misses were: HISS 0.36 eV (17%), r²SCAN 0.39 eV (18%). At the Si and Ge of a channel, its barriers counted from H₂ in the gas were on average 0.33 eV too low (21%), and its energies to free an H atom 0.48 eV too high (18%). Some of the measured barriers count from H₂ dissolved in the oxide, which could move that first error by 0.1 eV (6%) either way. Those are all in Si, SiGe, SiC or SiO₂, and no other material's, passivant's or step's energy was checked. In 162 cases drawn at random, a wider search from another seed found a top over 0.1 eV lower in r²SCAN for 11, by up to 1.05 eV (65% of its barrier). In 124 cases, VASP's r²SCAN barrier on the same structures differed by 0.01 eV on average (0.9%). A site alone was relaxed once from the clean stack's structure, with no search for lower forms. ", "conventions": "The reaction energy is the end's less the start's. Each is this route's own local minimum, with the reactants or the products side by side, and their lowest form can lie well under it. Atoms keep their numbers in the clean stack, but for added ones and the site's own H, which follow those, and z runs across the layers. Each near atom is given in one periodic image, so a bond may cross the cell's edge. An IAO charge is an atom's charge in our DFT code's intrinsic atomic orbitals.", "bonds_in_HSE06": {"broken": ["F252–H253"], "formed": ["Si1–F252"]}, "barrier_eV": {"HSE06": 0.78, "HISS": 0.88, "LC-ωPBE": 0.76, "r²SCAN": 0.73, "r²SCAN+rVV10": 0.73, "RPBE": 0.6}, "reverse_barrier_eV": {"HSE06": 1.66, "HISS": 1.86, "LC-ωPBE": 1.77, "r²SCAN": 1.64, "r²SCAN+rVV10": 1.64, "RPBE": 1.43}, "reaction_energy_eV": {"HSE06": -0.88, "HISS": -0.98, "LC-ωPBE": -1.01, "r²SCAN": -0.91, "r²SCAN+rVV10": -0.92, "RPBE": -0.83}, "eV over the neutral dangling bond alone and HF in the gas": {"start": {"HSE06": 0.48, "HISS": 0.42, "LC-ωPBE": 0.48, "r²SCAN": 0.24, "r²SCAN+rVV10": 0.08, "RPBE": 0.91}, "top": {"HSE06": 1.26, "HISS": 1.3, "LC-ωPBE": 1.24, "r²SCAN": 0.97, "r²SCAN+rVV10": 0.8, "RPBE": 1.52}, "end": {"HSE06": -0.4, "HISS": -0.56, "LC-ωPBE": -0.53, "r²SCAN": -0.67, "r²SCAN+rVV10": -0.84, "RPBE": 0.08}}, "eV over the neutral passivated site alone and a free H atom": {"start": {"HSE06": 1.01, "HISS": 1.09, "LC-ωPBE": 1.14, "r²SCAN": 0.89, "r²SCAN+rVV10": 0.81, "RPBE": 1.09}, "top": {"HSE06": 1.79, "HISS": 1.97, "LC-ωPBE": 1.9, "r²SCAN": 1.62, "r²SCAN+rVV10": 1.54, "RPBE": 1.69}, "end": {"HSE06": 0.12, "HISS": 0.11, "LC-ωPBE": 0.13, "r²SCAN": -0.02, "r²SCAN+rVV10": -0.1, "RPBE": 0.26}}, "reaction_energy_between_the_separated_parts_eV": {"HSE06": -0.52, "HISS": -0.67, "LC-ωPBE": -0.66, "r²SCAN": -0.65, "r²SCAN+rVV10": -0.74, "RPBE": -0.17}, "agreement_of_the_functionals": {"spread_of_the_barrier": "0.28 eV, or 36% of HSE06's barrier", "all_give_the_reaction_energy_one_sign": true}, "paths": {"HSE06": {"distance_along_it_angstrom": [0.0, 1.41, 2.37, 3.8, 4.9, 6.05, 7.32], "uncorrected_energy_eV": [0.0, 0.78, -0.08, -0.67, -0.8, -0.85, -0.88], "lengths_angstrom": {"Si1–F252": [3.02, 2.06, 1.63, 1.59, 1.59, 1.59, 1.59], "F252–H253": [0.95, 1.23, 1.88, 2.36, 3.07, 4.02, 5.0]}}, "r²SCAN": {"distance_along_it_angstrom": [0.0, 1.41, 2.38, 3.58, 4.8, 5.96, 7.21], "uncorrected_energy_eV": [0.0, 0.73, -0.17, -0.7, -0.84, -0.88, -0.92], "lengths_angstrom": {"Si1–F252": [3.01, 2.1, 1.64, 1.6, 1.59, 1.59, 1.59], "F252–H253": [0.96, 1.24, 1.9, 2.25, 3.02, 3.98, 4.94]}}}, "hydrogen's_vibrations_in_r²SCAN": {"moving_atoms_with_all_others_held": ["H253"], "harmonic_modes_per_cm": {"start": [517, 572, 3053], "top": ["445i", 364, 1486], "end": [174, 197, 488]}, "zero_point_energy_to_add_eV": {"barrier": {"H": -0.142, "D": -0.101}, "reverse_barrier": {"H": 0.061, "D": 0.043}, "reaction_energy": {"H": -0.204, "D": -0.144}}}, "rates": {"about": "Estimates as (kT/h) exp(−barrier/kT), with any zero-point term above, and with no entropy or tunnelling. They are for atoms that already lie as at that end, so the supply of a reactant isn't in them. A barrier under 0.15 eV has none, nor has a path with no top between its ends, or an end that is held or that lies over a dip. The isotope ratio is from the harmonic partition functions of the modes above. An error of 0.1 eV is a factor of 18 at 125 °C, and of 6 at 400 °C.", "forward at 125 °C": {"log10_per_second": {"HSE06": 4.8, "HISS": 3.6, "LC-ωPBE": 5.1, "r²SCAN": 5.5, "r²SCAN+rVV10": 5.5, "RPBE": 7.1}, "spread_in_decades": 3.5, "rate_over_that_with_D_for_every_moving_H": 3.6}, "forward at 400 °C": {"log10_per_second": {"HSE06": 8.4, "HISS": 7.6, "LC-ωPBE": 8.5, "r²SCAN": 8.7, "r²SCAN+rVV10": 8.7, "RPBE": 9.7}, "spread_in_decades": 2.1, "rate_over_that_with_D_for_every_moving_H": 2.3}, "reverse at 125 °C": {"log10_per_second": {"HSE06": -8.9, "HISS": -11.4, "LC-ωPBE": -10.3, "r²SCAN": -8.6, "r²SCAN+rVV10": -8.6, "RPBE": -6.0}, "spread_in_decades": 5.4, "rate_over_that_with_D_for_every_moving_H": 0.9}, "reverse at 400 °C": {"log10_per_second": {"HSE06": 0.3, "HISS": -1.2, "LC-ωPBE": -0.6, "r²SCAN": 0.4, "r²SCAN+rVV10": 0.4, "RPBE": 2.0}, "spread_in_decades": 3.2, "rate_over_that_with_D_for_every_moving_H": 1.2}}, "electrons_in_HSE06": {"gap of 4H-SiC, eV": 3.13, "start": {"iao_charges": {"F252": -0.47, "H253": 0.37, "Si1": 0.9}, "hirshfeld_spins": {"Si1": 0.46, "H253": 0.11, "F252": 0.09}, "localised orbitals over the valence edge of 4H-SiC": [{"eV": 0.34, "spin": "up", "filling": 1.0, "largest_shares": {"Si1": 0.26, "H253": 0.2, "C8": 0.08, "C20": 0.08}}, {"eV": 2.75, "spin": "down", "filling": 0.0, "largest_shares": {"Si1": 0.32, "H253": 0.22, "C8": 0.06, "C20": 0.06}}]}, "top": {"iao_charges": {"F252": -0.47, "H253": 0.19, "Si1": 1.13}, "hirshfeld_spins": {"F252": 0.31, "Si1": 0.24, "H253": 0.2, "C8": 0.09}, "localised orbitals over the valence edge of 4H-SiC": [{"eV": 0.45, "spin": "up", "filling": 1.0, "largest_shares": {"H253": 0.31, "F252": 0.21, "C8": 0.13, "Si1": 0.11}}, {"eV": 3.2, "spin": "down", "filling": 0.0, "largest_shares": {"H253": 0.27, "F252": 0.21, "Si1": 0.16, "C8": 0.08}}]}, "end": {"iao_charges": {"F252": -0.53, "H253": 0.02, "Si1": 1.44}, "hirshfeld_spins": {"H253": 0.77}, "localised orbitals over the valence edge of 4H-SiC": [{"eV": -1.77, "spin": "up", "filling": 1.0, "largest_shares": {"H253": 0.32}}, {"eV": 4.39, "spin": "down", "filling": 0.0, "largest_shares": {"H253": 0.57}}]}}, "ends_in_HSE06": {"start": [{"atom": "F252", "bonds_angstrom": {"H253": 0.952}}, {"atom": "H253", "bonds_angstrom": {"F252": 0.952}}, {"atom": "Si1", "bonds_angstrom": {"N2": 1.765, "C20": 1.891, "C8": 1.912}, "bond_angles_degrees": [107.7, 110.9, 118.5]}], "end": [{"atom": "F252", "bonds_angstrom": {"Si1": 1.586}}, {"atom": "H253", "bonds_angstrom": {}}, {"atom": "Si1", "bonds_angstrom": {"F252": 1.586, "N2": 1.756, "C20": 1.88, "C8": 1.904}, "bond_angles_degrees": [105.6, 107.4, 107.6, 109.3, 110.0, 116.5]}]}, "near_atoms_in_HSE06_angstrom": {"start": {"H253": [-0.63, 0.01, -0.09], "F252": [-1.32, 0.0, -0.75], "Si1": [0.47, 0.31, 1.66], "O245": [0.94, -1.52, -1.65], "O229": [0.62, 0.98, -2.29], "C8": [2.21, -0.47, 1.51], "N2": [0.34, 2.06, 1.81], "C20": [-0.5, -0.47, 3.09], "O210": [-1.9, 2.52, 0.17], "O207": [-2.3, -2.31, 0.33], "Si11": [-1.26, 2.8, 1.63], "O197": [-3.18, -0.94, -1.95], "Si178": [-0.56, 1.47, -3.27], "Si179": [-2.61, -2.27, -1.26], "O192": [-1.32, -2.85, -2.03], "Si29": [-2.29, 0.18, 3.13], "O239": [-1.21, 2.68, -2.44], "O219": [-1.71, 0.39, -3.7], "Si17": [1.29, 2.69, 3.16], "Si21": [3.05, 0.15, 3.16], "O201": [1.07, -4.08, -1.87], "Si33": [0.38, 0.16, 4.68], "O249": [0.21, 2.03, -4.6], "O242": [3.19, 4.59, -1.34], "O202": [4.54, 2.66, -2.91], "Si173": [4.16, 4.23, -2.6], "O208": [3.56, -5.14, -3.92]}, "top, those over 0.1 Å from the start": {"H253": [0.0, 0.0, 0.0], "F252": [-1.18, 0.12, 0.33], "O229": [0.48, 0.92, -2.22], "O197": [-2.89, -0.85, -1.88], "O219": [-1.74, 0.48, -3.77]}, "end, those over 0.1 Å from the start": {"H253": [1.84, 3.12, -2.86], "F252": [-0.39, -0.05, 0.31], "O229": [0.45, 0.86, -2.25], "O197": [-2.86, -0.86, -1.88], "O192": [-1.26, -2.96, -1.99], "O219": [-1.77, 0.46, -3.8], "O201": [1.15, -4.14, -1.91], "O242": [3.28, 4.62, -1.29]}}, "other_routes_in_r²SCAN": ["Its top lies 0.00 eV over the given one's, and in it Si1–F252 doesn't change as named."], "run_times": ["r²SCAN relaxation in our DFT code (251 atoms): 35 s on 16 vCPUs (AMD EPYC).", "r²SCAN single point with a search for lower states in our DFT code, 6 runs (250 to 252 atoms): 76 to 438 s each on 16 vCPUs (AMD EPYC, AMD EPYC 9755, Intel Xeon).", "sketches of the reaction's routes from a model of springs: 3 s on 2 vCPUs (Intel Xeon).", "searches for saddles and their ends with a learned potential, and not DFT (252 atoms): 36 s on one shared H100.", "r²SCAN single point in our DFT code, 3 runs (252 atoms): 48 to 154 s each on 16 vCPUs (AMD EPYC, Intel Xeon).", "r²SCAN relaxation of a reaction's end in our DFT code, 8 runs (250 to 252 atoms): 44 to 464 s each on 16 vCPUs (AMD EPYC, Intel Xeon).", "search of the reaction's routes with the learned potential PET-MAD (252 atoms): 871 s on 16 vCPUs (Intel Xeon).", "r²SCAN elastic band in our DFT code, 2 runs (252 atoms): 1,392 to 2,701 s each on 16 vCPUs (AMD EPYC).", "HSE06 relaxation in our DFT code (251 atoms): 246 s on 16 vCPUs (AMD EPYC).", "HSE06 single point with a search for lower states in our DFT code, 2 runs (250 to 251 atoms): 24 to 25 s each on one H200.", "HSE06 relaxation of a reaction's end in our DFT code, 3 runs (251 to 252 atoms): 132 to 435 s each on 16 vCPUs (AMD EPYC).", "HSE06 elastic band in our DFT code (252 atoms): 6,285 s on 32 vCPUs (AMD EPYC 9755).", "HSE06 single point with a search for lower states in our DFT code, 4 runs (251 to 252 atoms): 774 to 2,330 s each on 16 vCPUs (AMD EPYC, AMD EPYC 9755, Intel Xeon).", "HSE06 relaxation of a reaction's end in our DFT code (250 atoms): 14 s on one H200.", "HISS single point with a search for lower states in our DFT code, 4 runs (251 to 252 atoms): 803 to 1,706 s each on 16 vCPUs (AMD EPYC, AMD EPYC 9R45, Intel Xeon, Intel Xeon Platinum 8488C).", "HISS single point with a search for lower states in our DFT code, 2 runs (250 to 251 atoms): 45 to 59 s each on one H200.", "RPBE single point with a search for lower states in our DFT code, 6 runs (250 to 252 atoms): 72 to 291 s each on 16 vCPUs (AMD EPYC, AMD EPYC 9755, Intel Xeon, Intel Xeon 6975P-C).", "r²SCAN+rVV10 single point with a search for lower states in our DFT code, 6 runs (250 to 252 atoms): 129 to 268 s each on 16 vCPUs (AMD EPYC, AMD EPYC 9755, Intel Xeon).", "LC-ωPBE single point with a search for lower states in our DFT code, 4 runs (251 to 252 atoms): 5,356 to 9,236 s each on 16 vCPUs (Intel Xeon, Intel Xeon 6975P-C).", "LC-ωPBE single point with a search for lower states in our DFT code, 2 runs (250 to 251 atoms): 67 to 68 s each on one H200.", "r²SCAN displacements of hydrogen in our DFT code, 3 runs (252 atoms): 219 to 426 s each on 16 vCPUs (AMD EPYC, Intel Xeon, Intel Xeon 6975P-C)."]}